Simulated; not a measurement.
{"material": "amorphous Y₄₁Zr₃₈Hf₂₁ oxide", "nominal_atomic_percent": {"Hf": 7.51, "O": 64.22, "Y": 14.67, "Zr": 13.6}, "how_its_cells_were_made": "The learned potential PET-MAD-S 1.6 cooled 6 melts of about 100 atoms (starting temperature 3900 to 4500 K) at 85 to 300 K/ps, with its pressure corrected to DFT's, to 45% of their starting temperature, and then to 300 K in a few ps. VASP, in r²SCAN+rVV10 without spin, then relaxed each glass's atoms and volume at 0 K. Springs kept the hot anions from pairing. So fast a quench leaves more disorder than a real glass has, and the composition may really crystallise or unmix.", "cell": "Number 2 of 6. One cell's values scatter about the glass's.", "atoms_in_the_cell": {"Hf": 7, "O": 63, "Y": 14, "Zr": 14}, "structure": {"method": "A learned potential's quench, last relaxed in r²SCAN+rVV10 by our DFT code.", "cubic_cell_side_angstrom": 10.727, "positions_angstrom": {"Hf": [[6.07, 8.83, 3.16], [1.15, 7.36, 7.79], [5.49, 1.86, 9.85], [6.42, 5.62, 2.56], [4.93, 2.27, 6.7], [2.41, 7.6, 10.59], [0.96, 2.18, 6.39]], "O": [[10.38, 3.57, 2.92], [9.68, 2.95, 6.28], [4.77, 0.25, 6.67], [0.66, 6.4, 3.67], [6.53, 2.57, 8.03], [4.9, 7.01, 2.38], [7.8, 0.65, 6.24], [4.6, 8.41, 4.73], [4.52, 8.6, 7.61], [10.72, 5.73, 7.32], [1.72, 0.38, 9.33], [3.14, 5.7, 4.53], [2.04, 8.86, 1.37], [9.85, 9.37, 10.62], [6.91, 1.79, 0.6], [7.48, 8.47, 4.68], [8.44, 5.33, 2.98], [5.28, 2.49, 4.76], [10.19, 8.58, 7.54], [3.96, 1.63, 0.48], [6.31, 5.51, 4.58], [4.31, 4.19, 6.46], [1.23, 7.78, 5.73], [9.86, 9.34, 4.06], [1.88, 9.6, 3.89], [2.16, 3.83, 2.35], [0.99, 6.51, 9.66], [8.95, 0.54, 9.12], [9.92, 5.08, 0.63], [7.06, 5.21, 0.52], [0.1, 2.7, 0.16], [6.97, 8.28, 10.41], [7.41, 7.47, 2.33], [5.21, 3.92, 9.91], [8.66, 3.35, 9.23], [0.57, 1.04, 4.64], [7.69, 2.5, 3.33], [1.56, 0.78, 1.29], [5.03, 3.97, 2.58], [2.25, 6.31, 1.47], [2.64, 6.16, 7.12], [5.88, 10.71, 9.31], [1.15, 2.96, 8.25], [4.48, 10.04, 2.43], [9.86, 1.01, 2.29], [10.08, 7.57, 1.94], [7.38, 10.18, 2.18], [1.4, 3.72, 5.03], [2.39, 4.14, 10.22], [2.25, 10.25, 6.61], [3.92, 9.2, 10.21], [7.13, 7.96, 7.57], [4.0, 6.53, 10.1], [7.68, 4.96, 7.01], [8.66, 6.08, 9.12], [10.56, 0.54, 7.1], [9.38, 6.18, 5.3], [3.16, 1.72, 3.33], [3.84, 1.85, 8.53], [5.55, 5.96, 8.21], [2.98, 2.04, 5.9], [6.04, 10.69, 4.26], [1.83, 8.8, 8.93]], "Y": [[3.81, 4.8, 0.99], [8.21, 4.2, 4.89], [6.43, 9.63, 6.32], [8.37, 0.44, 3.96], [3.6, 4.74, 8.5], [8.62, 6.95, 0.43], [7.67, 10.34, 10.72], [0.06, 9.71, 1.95], [10.58, 4.53, 9.31], [2.85, 7.6, 3.34], [4.85, 6.41, 5.98], [8.85, 3.04, 1.33], [5.7, 1.72, 2.68], [3.64, 0.01, 4.72]], "Zr": [[10.65, 10.12, 8.89], [8.66, 6.7, 7.2], [3.48, 10.31, 8.21], [5.5, 7.81, 9.17], [3.29, 10.46, 0.99], [0.98, 2.04, 2.88], [0.56, 5.21, 2.07], [1.11, 5.67, 5.47], [7.05, 4.61, 9.07], [8.62, 1.83, 7.62], [9.02, 7.37, 3.68], [1.84, 2.19, 10.22], [3.51, 3.57, 4.34], [0.59, 9.74, 5.48]]}}, "density": {"method": "The volume that VASP's r²SCAN+rVV10 gave after the learned potential's quench.", "known_error": "It was 4% from the measured density (root mean square) in 45 oxide glasses and dense films.", "g_per_cm3": 6.43}, "thermal_conductivity": {"method": "Calculated by the harmonic theory of Allen and Feldman, in r²SCAN+rVV10 without spin, by our plane-wave PAW DFT code. That relaxed the cell's atoms again at its volume, to 0.003 eV/Å, and found its force constants by perturbation theory, at 500 eV and Γ. They were interpolated to 4×4×4 wavevectors, with the long-ranged forces of the Born charges. A mode's diffusivity sums its couplings to the others by the heat flux, and we gave that sum's delta function a Gaussian's standard deviation of 1.1 meV, which is four spacings of the lower half of the modes. The modes have Bose–Einstein statistics, and the structure is frozen at every temperature. Anharmonicity, the long free paths of sound waves, any electrons' heat and a film's interfaces are left out.", "known_error": "It usually reads low, and it failed its check on films. For about 55 bulk oxide glasses at room temperature, it gave a median 0.8 of the measured value, and 0.65 to 1.1 for eight in ten. About a quarter of those were measured as diffusivities, which we multiplied by our own heat capacities. For 19 oxide and nitride films the median was 0.8 too, but that range was 0.5 to 1.6, and it predicted the changes between one laboratory's films no better than assuming none. In–Zn and In–Ga–Zn oxides read 0.45 to 0.75, and no oxide of Hf or Zr could be checked. Other temperatures are nearly unchecked, and the cold values can be much lower still, as Si₃N₄'s was at 100 K.", "cautions": ["Some of these results are doubtful; see the notes after them."], "at_300_k_w_per_m_k": 0.994, "along_x_y_and_z_at_300_k_w_per_m_k": [0.958, 1.01, 1.02], "by_temperature_w_per_m_k": {"100 K": 0.5, "150 K": 0.696, "200 K": 0.834, "250 K": 0.928, "300 K": 0.994, "400 K": 1.07, "500 K": 1.12, "600 K": 1.14}, "notes_on_the_results": {"cautions": ["In this cell, the Bragg reflections are near or over our limit for a glass, so there may be some crystalline order."]}}, "dielectric_response": {"method": "Perturbation theory in r²SCAN+rVV10 by our DFT code, on a shifted 2×2×2 mesh, with the ions' part from the harmonic modes at Γ. One soft mode can dominate that part in a cell.", "known_error": "These weren't themselves checked against measurements. In 356 oxide cells both constants were a median 2% above those of a method in VASP, whose static constant erred by about 25% against measured oxides. That one was 1.6 to 1.8 times too high for five of nine films with much La or Zr, and only 0.4 to 0.6 of the four highest measured constants, those of Nb₂O₅, SrTa₂O₆, LaLuO₃ and a bismuth borate.", "electronic_dielectric_constant": 4.49, "static_dielectric_constant": 25.4, "mean_born_charges_e": {"Hf": 4.82, "O": -2.53, "Y": 3.93, "Zr": 5.02}}, "notes_on_the_results": {"remarks": ["2 of the 6 melts showed Bragg peaks at first, and ended amorphous only when cooled again, faster."]}, "run_times": ["r²SCAN+rVV10 relaxation, perturbation theory with a field and Allen–Feldman sums in our DFT code (98 atoms): 668 s on 16 vCPUs (AMD EPYC)."]}